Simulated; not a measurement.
{"formula": "KBaPdH3", "space_group": "P6_3/mmc", "property": "refractive index and optical absorption", "method": {"name": "r²SCAN by independent particles, moved to HSE06's gap, without excitons, local fields, phonons or spin–orbit coupling", "program": "dft", "known_error": "In our tests on 54 crystals with direct gaps over 1.2 eV, it missed the refractive index measured below the gap by 3% on average, while Abbe numbers were about a quarter too high, and absorption near the edge was often only half the measured."}, "notes": ["The onsets share the error of HSE06's gap. In our tests on nine compounds of Pd, Pt or Ir without moments, none an oxide, fluoride or chloride, HSE06 missed the measured gap by 0.3 eV on average, either way.", "Coordinates of k are in the reciprocal axes of the conventional cell.", "The remaining notes are on the crystal's structure and ground state.", "The gap in r²SCAN is typically 20 to 30% too narrow, by our tests."], "caution": "Some of these results are doubtful; see the notes after them.", "values": {"refractive_index_at_long_wavelengths": 2.25, "electronic_permittivity": 5.07, "refractive_index_at_589_nm": 2.47, "refractive_index_at_589_nm_by_polarisation": {"across c": 2.37, "along c": 2.64}, "birefringence_at_long_wavelengths": 0.201, "birefringence_at_589_nm": 0.264, "abbe_number": null, "onset_of_direct_absorption_at_1_per_μm_eV": 2.84, "onset_above_band_gap_eV": 0.59, "onset_of_direct_absorption_at_10_per_μm_eV": 3.07, "direct_absorption_at_589_nm_per_μm": 0, "efficiency_of_an_ideal_solar_cell_0.5_μm_thick_by_direct_absorption_percent": 5.0}, "structure": {"cell": {"a": 6.4, "c": 6.262}, "sites": [["K", "2a", 0, 0, 0], ["Ba", "2c", "1/3", "2/3", 0.25], ["Pd", "2d", "1/3", "2/3", 0.75], ["H", "6h", 0.8196, 0.6392, 0.25]], "relaxed_in": "r²SCAN", "starting_structure": "a calculated one from the Alexandria database"}, "ground_state": {"method": "r²SCAN", "program": "dft", "energy_above_hull_meV_per_atom": 50, "magnetic_order": "none"}, "notes_on_the_results": {"notes": ["Every transition is moved up by 0.55 eV, which makes the least direct gap 2.80 eV, as in HSE06. The band gap in HSE06 is 2.25 eV, and without phonons nothing is absorbed between the two.", "The transition across r²SCAN's least direct gap, at a point near k = (0.49, 0, 0.44), is forbidden or nearly so: its Kane energy 2|p|²/m is under 0.01 eV. The first transition at that point whose mean Kane energy is 1 eV or more lies 0.96 eV higher.", "Some polarisation reaches 1 per μm at 2.83 eV, and at 3.17 eV all of them do, a spread of 0.34 eV. By axis, it is first reached at 2.83 eV across c and 3.17 eV along c.", "Up to 10 eV, the mean ε₂, smoothed by 0.1 eV, has peaks of 11 at 3.9 eV, 3.9 at 5.9 eV, 4.4 at 7.8 eV and 2.6 at 9.3 eV.", "The mean index rises by 0.2283 from 656 to 486 nm, for an Abbe number of 6.4, which doesn't count, since with phonons the crystal would absorb some of that light across its indirect gap.", "Sunlight (AM1.5G) offers 9.8 mA/cm² above the band gap of 2.25 eV, of which a film 500 nm thick on a mirror, with no reflection at its front, absorbs 2.8 by direct transitions. With only the radiative loss of a perfect absorber with that gap, a film's efficiency would be 5.0%. With so indirect a gap a real film also absorbs with a phonon's help, as silicon does, and could be far more efficient."]}, "run_times": {"this_property": ["HSE06 single point with band energies (12 atoms, 4×4×4 k-mesh, bands at 7 k-points): 40 s on 16 vCPUs (Intel Xeon).", "r²SCAN single point with independent-particle optics (12 atoms, 5×5×5 k-mesh, 105 bands, k·p interpolation between the k-points): 44 s on 4 vCPUs (Intel Xeon).", "r²SCAN single point with independent-particle optics (12 atoms, 5×5×5 k-mesh, 1 k-point for the optics, 40 empty bands): 13 s on 4 vCPUs (Intel Xeon).", "Together these used 14 vCPU-minutes."]}}